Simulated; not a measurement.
{"formula": "K4PdAs2S8", "space_group": "P-1", "property": "spin–orbit splittings at the band edges", "method": {"name": "r²SCAN with spin–orbit coupling", "program": "dft", "known_error": "In our tests on 11 semiconductors with no atom heavier than tellurium, r²SCAN's split-off energies were typically 5% under the measured ones (in Carrier and Wei, arXiv:cond-mat/0403409), while its gaps are usually too narrow, and its spin splittings have had only one test against measurement (Sakano et al., arXiv:1205.3005)."}, "notes": ["The bands, and so the gap, were made self-consistent with spin–orbit coupling, with no atom moved.", "The crystal has an inversion, which with time reversal keeps every level twofold, so no band's spins are split.", "Coordinates of k are in the reciprocal axes of the conventional cell.", "The remaining notes are on the crystal's structure and ground state.", "The gap in r²SCAN+rVV10 is typically 20 to 30% too narrow, by our tests."], "values": {"r²SCAN_gap_without_the_coupling_eV": 1.82, "r²SCAN_gap_with_the_coupling_eV": 1.82, "valence_top_at": "zone-boundary point k = (0.5, 0, 0)", "conduction_bottom_at": "zone-boundary point k = (0.5, 0, 0)", "valence_spin_splitting_meV": 0, "valence_spin_splitting_coefficient_α_eV_Å": 0, "conduction_spin_splitting_meV": 0, "conduction_spin_splitting_coefficient_α_eV_Å": 0}, "structure": {"cell": {"a": 6.366, "b": 6.894, "c": 9.089, "alpha": 88.05, "beta": 82.96, "gamma": 84.06}, "sites": [["K", "2i", 0.2477, 0.7902, 0.5292], ["K", "2i", 0.2985, 0.3394, 0.1378], ["Pd", "1a", 0, 0, 0], ["As", "2i", 0.1717, 0.2782, 0.7359], ["S", "2i", 0.1497, 0.8136, 0.1902], ["S", "2i", 0.2133, 0.5531, 0.8238], ["S", "2i", 0.2476, 0.266, 0.4994], ["S", "2i", 0.331, 0.0377, 0.8615]], "relaxed_in": "r²SCAN+rVV10", "starting_structure": "a calculated one from the Open Quantum Materials Database"}, "ground_state": {"method": "r²SCAN+rVV10", "program": "dft", "energy_above_hull_meV_per_atom": 0, "magnetic_order": "none"}, "notes_on_the_results": {"notes": ["Without the coupling, neither edge is a threefold level that lies clear of the other bands, so no split-off energy is given."]}, "run_times": {"this_property": ["r²SCAN single point (15 atoms, 24 k-points): 15 s on 4 vCPUs (Intel Xeon).", "r²SCAN single point (15 atoms, 108 k-points): 7 s on 16 vCPUs (AMD EPYC).", "r²SCAN single point with band energies (15 atoms, 24 k-points, bands at 106 k-points): 16 s on 16 vCPUs (Intel Xeon).", "r²SCAN single point with band energies (15 atoms, 24 k-points, bands at 15 k-points): 18 s on 4 vCPUs (Intel Xeon).", "r²SCAN+SOC single point with band energies (15 atoms, 24 k-points, with a search for the band edges over many further k-points): 13 s on 16 vCPUs (AMD EPYC).", "Together these used 12 vCPU-minutes."]}}